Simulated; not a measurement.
{"formula": "LaCu2SnSb", "space_group": "P4/nmm", "property": "Mössbauer parameters", "of": {"nucleus": "121Sb"}, "method": {"name": "r²SCAN", "program": "dft", "known_error": "In our tests its isomer shifts missed 16 measured ones by 0.5 mm/s on average, and its quadrupole couplings missed 83 measured ones of various elements, three of them Sb's, by 10% in the median."}, "notes": ["The parameters are for atoms at rest. Velocities are for the γ ray of 37.13 keV. The coupling is eQVzz, for the ground level's tabulated quadrupole moment Q of −543 mb (Stone, IAEA, INDC(NDS)-0833, 2021).", "The isomer shift is against InSb, from the density at the nucleus by a straight line that is fitted to the measured shifts of 16 sites. In our tests that line put InSb itself at +0.47 mm/s, and not at zero. How well it ranks similar crystals hasn't been tested.", "Spin–orbit coupling is left out, which can move the gradients at and beside Sn and Sb. In our tests it moved some heavy elements' by next to nothing, and Bi's in Bi₂Se₃ by over half.", "The remaining notes are on the crystal's structure and ground state.", "r²SCAN puts grey tin, the reference for Sn, about 0.1 eV per atom too far below white tin, the metal (against the real difference in Mehl et al., arXiv:2010.07168). So a metal's formation energy can be about 0.1 eV too high for each Sn atom, as our fit to measured intermetallics also finds, with a wide scatter. That changes its energy above the hull only where elemental Sn is a competing phase."], "structure": {"origin_choice": 2, "cell": {"a": 4.471, "c": 10.761}, "sites": [["La", "2c", 0.25, 0.25, 0.2449], ["Cu", "2a", 0.75, 0.25, 0], ["Cu", "2c", 0.25, 0.25, 0.6333], ["Sn", "2b", 0.75, 0.25, 0.5], ["Sb", "2c", 0.25, 0.25, 0.8684]], "relaxed_in": "r²SCAN", "starting_structure": "a calculated one from the Open Quantum Materials Database"}, "values": {"sites": {"Sb": {"isomer_shift_mm_per_s": 2.15, "quadrupole_coupling_mm_per_s": -1.74, "Vzz_1e21_V_per_m2": 3.96, "asymmetry": 0, "Vzz_axis": "along c (towards a neighbouring Cu)"}}}, "ground_state": {"method": "r²SCAN", "program": "dft", "energy_above_hull_meV_per_atom": 17, "magnetic_order": "none"}, "notes_on_the_results": {"notes": ["By Löwdin's projections, Sb's valence shell holds 1.57 s and 4.04 p electrons, of which the p orbital along the axis of Vzz holds 1.34 electrons, and the two across it 1.35 each on average. These counts move charge from anions to cations, so they compare only between sites with like neighbours, and to about 0.03 electron. In our tests an imbalance of under 0.2 electron followed the gradient poorly. In a few test crystals an s electron was worth about −19 mm/s of shift, and a p electron +1."]}, "run_times": {"this_property": ["r²SCAN single point with electric field gradients (10 atoms, 1,960 k-points): 23 s on 16 vCPUs (AMD EPYC).", "r²SCAN single point with electric field gradients (10 atoms, 800 k-points): 32 s on 4 vCPUs (AMD EPYC).", "r²SCAN single point (10 atoms, 384 k-points): 32 s on 4 vCPUs (AMD EPYC).", "Together these used 10 vCPU-minutes."]}}